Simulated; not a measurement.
{"formula": "CsPb2F7", "space_group": "Cmmm", "property": "plasma frequency and Fermi velocity", "method": {"name": "r²SCAN", "program": "The DFT code and BoltzTraP2 26.3.1", "known_error": "In our tests on 28 metals, its plasma frequencies missed the measured ones by 13% in the median and were mostly too high, most of all in the magnets Fe and FeSn, at 1.7 and 2.6 times the measured."}, "notes": ["BoltzTraP2 interpolated the bands from 195 irreducible k-points. The sums over the Fermi surface are at 300 K, without spin–orbit coupling. The plasma frequency is Drude's, unscreened. All electrons are taken to have one mean free path λ, which isn't calculated. Correlations that make electrons heavier are left out."], "caution": "The crystal's structure or ground state is in some doubt; see the notes after the results.", "values": {"plasma_frequency_eV": 2.43, "rms_fermi_velocity_1e5_m_per_s": 4.27, "resistivity_times_mean_free_path_1e-16_ohm_m2": 37.4, "lowest_plasma_frequency_eV": 1.6, "highest_plasma_frequency_eV": 3.33, "resistivity_times_mean_free_path_along_best_axis_1e-16_ohm_m2": 21.8, "resistivity_times_mean_free_path_along_worst_axis_1e-16_ohm_m2": 72.6}, "structure": {"cell": {"a": 7.203, "b": 11.738, "c": 4.475}, "sites": [["Cs", "2a", 0, 0, 0], ["Pb", "4j", 0, 0.3082, 0.5], ["F", "2c", 0.5, 0, 0.5], ["F", "4i", 0, 0.2986, 0], ["F", "8q", 0.1874, 0.1482, 0.5]], "relaxed_in": "r²SCAN", "starting_structure": "a calculated one from the Alexandria database"}, "ground_state": {"method": "r²SCAN", "program": "dft", "energy_above_hull_meV_per_atom": 85, "magnetic_order": "none"}, "notes_on_the_results": {"notes": ["The plasma frequency is 3.33 eV along c, 2.03 along b and 1.60 along a, with a root mean square of 2.43. On their own k-mesh, these sums have 0.23 states per eV and atom at the Fermi level.", "The resistivity times λ is 21.8 × 10⁻¹⁶ Ω m² along c, 48.3 along b and 72.6 along a, with a harmonic mean of 37.4.", "The remaining notes are on the crystal's structure and ground state.", "In our runs, under 1% of the halogen-rich crystals that began from a measured structure were metals without moments. So the real crystal may distort, split its valences or take moments, and have a gap, though HSE06 seldom opened one in such a metal's own structure."]}, "run_times": {"this_property": ["r²SCAN single point with band energies, 3 runs (10 atoms, 252 k-points): from 8 s (bands at 74 k-points) to 12 s (bands at 320 k-points) on 16 vCPUs (Intel Xeon), summing to 29 s.", "BoltzTraP2, band interpolation and Boltzmann transport, 2 runs (10 atoms, 2 bands): 2 s (74 irreducible k-points) and 3 s (195 irreducible k-points) on 4 vCPUs (AMD EPYC).", "Together these used 8.1 vCPU-minutes."]}}